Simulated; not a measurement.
{"formula": "Nb2NiRuSn2", "space_group": "I-42d", "property": "point defect", "of": {"defect": "Ni vacancy"}, "method": {"name": "HSE06 supercell at one k-point, with the atoms held where r²SCAN left them after a search in PBEsol, and corrected for its size", "program": "VASP 6.6.1, with our DFT code for the band gap and the permittivities, and pydefect 0.10.1 for the correction"}, "notes": ["Charges from +2 to −2 were calculated, in a supercell of 60 atoms whose images lie 11.4 Å apart. There, at one mean-value k-point, away from Γ, VASP relaxed ten defect structures with PBEsol, and then, with r²SCAN, the best at each charge that the defect held. A relaxation stops, often at its first step in the second functional, once it is predicted to gain under 4 meV more in the first or 8 meV in the second, and that gain is counted. One that runs out of steps may have up to 50 meV left. The size correction (after Kumagai and Oba) uses a static permittivity of 35 to 36 by axis.", "VASP then ran HSE06 on one of the defect's structures and on the perfect cell, with the atoms held. Those are the states that were stable in r²SCAN or might become so, and the hybrid hasn't tested any other charge. The valence-band top is the perfect cell's highest level, moved by r²SCAN's step from its k-point to the true top, and the gap of 0.6 eV is HSE06's by our DFT code. These values leave out spin–orbit coupling, which hardly changes the ground state's gap.", "The remaining notes are on the crystal's structure and ground state.", "In an intermetallic compound, boride, carbide or silicide of a transition metal, the gap in r²SCAN can be too wide as well as too narrow."], "values": {"host_band_gap_eV": 0.57, "stable_charges": [0], "transition_levels": []}, "structure": {"cell": {"a": 6.085, "c": 12.134}, "sites": [["Nb", "8d", 0.2532, 0.25, 0.125], ["Ni", "4a", 0, 0, 0], ["Ru", "4b", 0, 0, 0.5], ["Sn", "8d", 0.7626, 0.25, 0.125]], "relaxed_in": "r²SCAN", "starting_structure": "a calculated one from the Open Quantum Materials Database"}, "ground_state": {"method": "r²SCAN", "program": "our DFT code", "energy_above_hull_meV_per_atom": 0, "magnetic_order": "none"}, "notes_on_the_results": {"notes": ["The defect is neutral at every Fermi level, with no level found in the gap. No positive state was found to be stable in the gap. No negative state was found to be stable in the gap.", "Counting from the valence-band top, the study from r²SCAN's energies, in the same gap, has no level in the gap.", "At a charge of 0, its 4 nearest Sn (at first 2.59 Å away) move about 0.05 Å inwards, and its 4 nearest Nb (at first 2.64 Å away) move about 0.05 Å inwards."], "on_the_method": {"known_error": "This sort of defect wasn't checked systematically, but donors' levels deeper than 0.1 eV were 0.3 eV from measured ones on average, and anion vacancies' 0.5 eV."}}, "run_times": {"this_property": ["Our DFT code, r²SCAN single point (12 atoms, 75 k-points): 10 s on 4 vCPUs (AMD EPYC).", "Our DFT code, HSE06 single point with band energies (12 atoms, 75 k-points, bands at 5 k-points): 2.4 min on 16 vCPUs (AMD EPYC).", "Our DFT code, r²SCAN single point with band energies (12 atoms, 75 k-points, bands at 4 k-points): 8 s on 4 vCPUs (AMD EPYC).", "Our DFT code, r²SCAN DFPT Γ-point phonons, permittivity and Born charges with their ground state (12 atoms, 200 k-points, further k-points of its own for the field's response): 2.6 min on 16 vCPUs (AMD EPYC).", "pydefect, finite-size charge corrections, 8 runs: 2 s each on 4 vCPUs (AMD EPYC), summing to 16 s.", "Its runs, timed or not, include those on the perfect crystal, and the semilocal search for the defect's structures."]}}